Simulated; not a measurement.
{"formula": "BiCrO3", "space_group": "Pnma", "property": "relaxed structure and formation energy", "method": {"name": "r²SCAN+U (U = 1 eV on Cr)", "program": "dft", "known_error": "On oxides and halides with a U in our tests, it missed measured formation enthalpies by 0.03 eV per atom and volumes by 1% on average. Its competing phases and elements may have used any of our builds. Put on one zero, their energies agreed within 0.13 meV per atom in nine of ten, but about one magnetic run in fifty ended in another state."}, "notes": ["A learned potential took the relaxation's first steps, and DFT finished it. No distortion of lower symmetry was looked for, except any that an order of spins or orbitals brings, so the crystal may be unstable against one.", "The values with spin–orbit coupling rest on a further run, with no atom moved and the spins started along c. All the others leave it out. In our tests on four compounds of Pb, formation energies lay 0.12 eV per atom below measured enthalpies on average without the coupling, and 0.03 below with it.", "The hull is built from a list of measured and predicted phases of these elements, in the same method. Most of those were relaxed by a learned potential and then loosely by DFT, which in a few left the potential's cell as it was.", "The energies of the metals with a U, and of O₂, F₂ and Cl₂, each have a shift that is fitted to measured formation enthalpies.", "A label such as O1 counts that element's sites, in the structure's order.", "The measured crystal that matches it was made under high pressure, and may be only metastable at normal pressure.", "The formation energy is relative to rhombohedral Bi, Cr's fitted energy and O₂'s fitted energy.", "In our tests on oxides, the gap in r²SCAN with a U missed measured ones by 0.5 eV on average, and was about as often too wide as too narrow.", "With spin–orbit coupling a gap in r²SCAN+U is usually too narrow, so it needn't be nearer the real one than the gap without.", "r²SCAN+U can choose the wrong magnetic order, or give one to a crystal that really has none."], "values": {"formation_energy_eV_per_atom": -1.854, "energy_above_hull_meV_per_atom": 20, "band_gap_eV": 2.43, "gap_is_direct": false, "least_direct_gap_eV": 2.71, "density_g_per_cm3": 8.8, "volume_Å3_per_atom": 11.66, "magnetic_order": "antiferromagnetic", "kind_of_order_is_decided_in_this_method": true, "net_moment_μB_per_formula_unit": 0.0, "formation_energy_with_spin_orbit_eV_per_atom": -1.754, "band_gap_with_spin_orbit_eV": 1.95, "dimensions_of_bonding": 3, "is_polar": false, "nearest_neighbours_Å": {"Cr–O": 2.0, "Bi–O": 2.3}, "neighbours": {"Bi": "8 O at 2.30 to 2.67 Å [2 more O at 3.16 to 3.23 Å]", "Cr": "6 O (4 at 2.00 and 2 at 2.01 Å) [CrO₆ octahedron]", "O1": "2 Cr at 2.00 Å (151° apart) and 2 Bi at 2.30 and 2.44 Å", "O2": "2 Cr at 2.00 and 2.01 Å (151° apart) and 3 Bi (1 at 2.37, 1 at 2.65 and 1 at 2.67 Å)"}, "shortest_distances_of_other_pairs_Å": {"Bi–Cr": 3.18, "Bi–Bi": 3.82, "Cr–Cr": 3.87}, "lowest_mixture_of_other_formulas": [{"formula": "Bi2O3", "space_group": "P2_1/c", "share_of_atoms": 0.5, "formation_energy_eV_per_atom": -1.373, "structure_is_from": "the Materials Project"}, {"formula": "Cr2O3", "space_group": "R-3c", "share_of_atoms": 0.5, "formation_energy_eV_per_atom": -2.375, "structure_is_from": "the Materials Project"}], "energy_above_that_mixture_meV_per_atom": 20}, "measured": ["Measured at 490 K: a = 5.546 Å, b = 7.758 Å and c = 5.429 Å (Belik et al., Chemistry of Materials, 2008; COD 4004040). That crystal was made under high pressure. That crystal was hot, and may have another form when cold. The relaxed one has no thermal expansion. The relaxed volume is 0.2% smaller. In the measured cell, the relaxed fractional coordinates put every atom within 0.05 Å of its measured place.", "Measured on BiCrO3 (monoclinic distorted perovskite, C2/c): band gap 1.4 eV (powder, soft X-ray emission and absorption).", "Measured on BiCrO3 (C2/c): band gap 2.7 eV (approximate value).", "Measured on BiCrO3 (perovskite, C2/c): density 8.715 g/cm³ (from unit-cell volume).", "Measured on BiCrO3 (C2/c): saturation moment per atom 0.01 μB (in a saturating field, approximate weak net moment of antiferromagnet, below 120 K).", "Measured on CrBiO3 (C2/c): volume 11.78 Å³/atom (7 K, diffraction).", "Measured on CrBiO3 (C2/c): volume 11.79 Å³/atom (130 K, diffraction)."], "structure": {"cell": {"a": 5.574, "b": 7.741, "c": 5.404}, "sites": [["Bi", "4c", 0.0479, 0.25, 0.4921], ["Cr", "4a", 0, 0, 0], ["O", "4c", 0.4764, 0.25, 0.5879], ["O", "8d", 0.2033, 0.5425, 0.6999]], "relaxed_in": "r²SCAN+U (U = 1 eV on Cr)", "before_relaxation": {"source": "a measured one from the Crystallography Open Database", "space_group": "Pnma", "cell": {"a": 5.546, "b": 7.758, "c": 5.429}, "sites": [["Bi", "4c", 0.0429, 0.25, 0.4954], ["Cr", "4a", 0, 0, 0], ["O", "4c", 0.4783, 0.25, 0.5798], ["O", "8d", 0.2041, 0.5396, 0.703]]}}, "notes_on_the_results": {"notes": ["Through its 8 O, Bi shares faces with 2 Cr, edges with 4 Bi and 4 Cr, and corners with 6 Bi and 2 Cr. Through its 6 O, Cr shares faces with 2 Bi, edges with 4 Bi, and corners with 2 Bi and 6 Cr (Cr–O–Cr 151°).", "Another structure of this formula, one from the Materials Project in space group R3c, lies 1 meV per atom below the crystal, which counts as a tie, and its volume is about 3% larger.", "Another structure of this formula, a measured one (COD 4004038) in space group C2/c, lies 1 meV per atom above the crystal, which counts as a tie, and its volume is about 2% larger.", "The relaxed crystal is itself among the listed phases, one from the Materials Project, and the Materials Project or the COD lists a sample in its space group.", "Occupations of the d shells' natural orbitals, out of 1 for each spin, with U = 1 eV on Cr: Cr, majority 0.99, 0.98 × 2, 0.30 × 2 and minority 0.24, 0.23, 0.11, 0.10 × 2.", "The band gap is indirect, from the zone-boundary point k = (0, 0.5, 0.5) to Γ. The least direct gap lies at the zone-boundary point k = (0, 0.5, 0.5). Here k is in the reciprocal axes of the conventional cell."]}, "run_times": {"relaxation_and_ground_state": ["The learned potential PET-OMat, first guess at the structure, which DFT may not use (20 atoms): 11 s on 4 vCPUs (AMD EPYC).", "r²SCAN+U single point, 13 runs: from 9 s (20 atoms, 36 k-points, spin-polarised) to 29 s (40 atoms, 18 k-points, spin-polarised, light settings) on 4 vCPUs (AMD EPYC), summing to 3.2 min.", "r²SCAN+U single point, 13 runs (spin-polarised): from 8 s (20 atoms, 36 k-points, light settings) to 20 s (40 atoms, 3×3×3 k-mesh, light settings) on 16 vCPUs, summing to 2.6 min.", "r²SCAN+U relaxation (20 atoms, 36 k-points, spin-polarised, 5 steps): 10 s on 16 vCPUs (Intel Xeon).", "r²SCAN+U relaxation (20 atoms, 36 k-points, spin-polarised, 5 steps): 65 s on 4 vCPUs (Intel Xeon Platinum 8259CL).", "r²SCAN+U single point with band energies, 2 runs (20 atoms, 180 k-points, spin-polarised): 17 s (bands at 25 k-points) and 31 s (bands at 101 k-points) on 16 vCPUs.", "r²SCAN+U single point with band energies (20 atoms, 24 k-points, bands at 12 k-points, spin-polarised): 21 s on 4 vCPUs (AMD EPYC).", "r²SCAN+U+SOC single point with band energies (20 atoms, 24 k-points, bands at 12 k-points): 8 s on one H100 GPU.", "r²SCAN+U+SOC single point with band energies (20 atoms, 24 k-points, with a search for the band edges over many further k-points): 6.4 min on 16 vCPUs (AMD EPYC).", "Together these used 3.0 vCPU-hours and 8 s of an H100."]}}